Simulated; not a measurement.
{"formula": "La3Ni2Ga3", "space_group": "P-62m", "property": "relaxed structure and formation energy", "method": {"name": "r²SCAN", "program": "dft", "known_error": "On alloys and other crystals with few anions or none in our tests, it missed measured formation enthalpies by 0.05 eV per atom and volumes by 1.5% on average. Its competing phases and elements may have used any of our builds. Put on one zero, their energies agreed within 0.13 meV per atom in nine of ten, but about one magnetic run in fifty ended in another state."}, "notes": ["The hull is built from a list of measured and predicted phases of these elements, in the same method. Most of those were relaxed by a learned potential and then loosely by DFT, which in a few left the potential's cell as it was.", "In our tests the cohesive energies of 22 transition metals missed by 0.4 eV per atom on average, and a compound carries its elements' errors in proportion.", "The states at the Fermi level are averaged over about 0.1 eV.", "The formation energy is relative to double hcp La, ferromagnetic fcc Ni and α-Ga."], "structure": {"cell": {"a": 7.141, "c": 4.042}, "sites": [["La", "3f", 0.4032, 0, 0], ["Ni", "2d", "1/3", "2/3", 0.5], ["Ga", "3g", 0.7594, 0, 0.5]], "relaxed_in": "r²SCAN", "before_relaxation": {"source": "a guess, made by putting other elements into a known structure and scaling its cell", "space_group": "P-62m", "cell": {"a": 7.563, "c": 3.666}, "sites": [["La", "3f", 0.4205, 0, 0], ["Ni", "2d", "1/3", "2/3", 0.5], ["Ga", "3g", 0.7626, 0, 0.5]]}}, "values": {"formation_energy_eV_per_atom": -0.452, "energy_above_hull_meV_per_atom": 182, "cohesive_energy_eV_per_atom": 4.15, "band_gap_eV": 0.0, "states_at_fermi_level_per_eV_per_atom": 0.77, "unenhanced_sommerfeld_coefficient_mJ_per_K2_per_mol_of_atoms": 1.82, "density_g_per_cm3": 6.91, "volume_Å3_per_atom": 22.31, "magnetic_order": "none", "dimensions_of_bonding": 3, "is_polar": false, "nearest_neighbours_Å": {"Ni–Ga": 2.77, "La–Ni": 2.97}, "neighbours": {"La": "4 Ni at 2.97 Å, 6 Ga (4 at 3.22 and 2 at 3.25 Å) and 4 La at 3.77 Å", "Ni": "3 Ga at 2.77 Å and 6 La at 2.97 Å", "Ga": "2 Ni at 2.77 Å, 2 Ga at 2.98 Å and 6 La (4 at 3.22 and 2 at 3.25 Å)"}, "lowest_mixture_of_other_formulas": [{"formula": "LaNiGa", "space_group": "P2_1/c", "share_of_atoms": 0.75, "formation_energy_eV_per_atom": -0.615, "structure_is_from": "the Materials Project"}, {"formula": "LaGa", "space_group": "Cmcm", "share_of_atoms": 0.25, "formation_energy_eV_per_atom": -0.69, "structure_is_from": "the Materials Project"}], "energy_above_that_mixture_meV_per_atom": 182}, "notes_on_the_results": {"notes": ["DFT reaches this structure both by itself and after a learned potential has taken the relaxation's first steps. No distortion of lower symmetry was looked for, except any that an order of spins or orbitals brings, so the crystal may be unstable against one.", "Another structure of this formula, one from Alexandria in space group C2/m, lies 137 meV per atom below the crystal. That structure has a formation energy of −0.589 eV per atom and 22.3 Å³ per atom, and is listed with 8 atoms in its primitive cell. On its own mesh of k-points, that structure's gap is zero in r²SCAN.", "No lower state came from starting with parallel or opposed spins."]}, "run_times": {"relaxation_and_ground_state": ["The learned potential PET-OMat, first guess at the structure, which DFT may not use (8 atoms): 8 s on 4 vCPUs (Intel Xeon).", "r²SCAN single point, 12 runs: from 13 s (8 atoms, 225 k-points, light settings) to 52 s (16 atoms, 5×5×5 k-mesh, spin-polarised, light settings) on 4 vCPUs (Intel Xeon), summing to 5.8 min.", "r²SCAN single point (16 atoms, 162 k-points, spin-polarised, light settings): 42 s on 16 vCPUs (Intel Xeon).", "r²SCAN relaxation, 3 runs (8 atoms): from 16 s (112 k-points, 2 steps) to 48 s (243 k-points, 7 steps) on 4 vCPUs (Intel Xeon), summing to 97 s.", "r²SCAN relaxation (8 atoms, 588 k-points, 4 steps): 20 s on 16 vCPUs (Intel Xeon).", "r²SCAN single point with band energies (8 atoms, 360 k-points, bands at 120 k-points): 65 s on 4 vCPUs (Intel Xeon).", "Together these used 51 vCPU-minutes."]}}